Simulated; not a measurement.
{"formula": "MoNiGe", "space_group": "Pnma", "property": "orbital make-up of the electronic states", "method": {"name": "r²SCAN, with Löwdin's projections of the states", "program": "our DFT code", "known_error": "In our tests on 61 crystals, our DFT code and VASP agreed within 0.05 eV on a centre and 1 point on a share nine times in ten, but another choice of orbitals often changes a share by 10 to 60% of itself, and typically moves a centre by 0.1 eV, or by 0.3 for an early metal's d and 0.7 for a metal's p."}, "notes": ["Our DFT code projects the states on free atoms' orbitals, made orthogonal by Löwdin's method, and our own script averages over energy, so counts and shares are approximate.", "A shell's centre is the mean energy of the middle 80% of its filled states, over all its element's atoms, and its marks are the means around their 10% and 90% points. Its count includes its share of the bonds, so a formally empty shell has one too.", "Energies are from the Fermi level, and states are counted down to −12 eV, or −17 for Mo 4d, Ge 4s and Ge 4p. A shell may have gaps between its marks, so its centre is a mean and needn't be a level. Weight in a distant band can pull a mark far out, and the centre too.", "Densities of states are of both spins, and are converged to about 5%, except beside narrow peaks and in dips. Those at the Fermi level are averaged over about 0.1 eV, so beside a steep edge they take in its tail.", "The rest of the states lies in shells that aren't named, such as most elements' outer s, or in no orbital, as between the atoms. Most metals' empty p shells aren't projected on, so their neighbours' counts and shares take in part of that weight."], "values": {"filled_shells": {"Mo 4d": {"electrons_per_atom": 5.4, "centre_eV": -2.83, "lower_mark_eV": -6.2, "upper_mark_eV": -0.6}, "Ni 3d": {"electrons_per_atom": 8.9, "centre_eV": -2.41, "lower_mark_eV": -4.2, "upper_mark_eV": -0.9}, "Ge 4s": {"electrons_per_atom": 1.3, "centre_eV": -10.23, "lower_mark_eV": -11.5, "upper_mark_eV": -6.5}, "Ge 4p": {"electrons_per_atom": 3.0, "centre_eV": -4.5, "lower_mark_eV": -6.5, "upper_mark_eV": -1.9}}, "states_at_the_fermi_level_per_eV_per_atom": 0.47, "mean_states_per_eV_per_atom_in_ranges_from_the_fermi_level": {"−1.5 to 0 eV": 0.79, "−0.3 to 0 eV": 0.64, "0 to 0.3 eV": 0.58, "0 to 1.5 eV": 0.78}, "shares_at_the_fermi_level_percent": {"Mo 4d": 63, "Ni 3d": 28, "Ge 4p": 6, "Ge 4s": 1, "the rest": 3}, "states_at_the_fermi_level_per_eV_per_atom_of_its_element": {"Mo 4d": 0.88, "Ni 3d": 0.39, "Ge 4s": 0.012, "Ge 4p": 0.08}}, "structure": {"cell": {"a": 6.164, "b": 3.639, "c": 7.165}, "sites": [["Mo", "4c", 0.0208, 0.25, 0.161], ["Ni", "4c", 0.1577, 0.25, 0.5675], ["Ge", "4c", 0.2849, 0.25, 0.8741]], "relaxed_in": "r²SCAN", "starting_structure": "a calculated one from the Open Quantum Materials Database"}, "ground_state": {"method": "r²SCAN", "program": "our DFT code", "energy_above_hull_meV_per_atom": 43, "magnetic_order": "none"}, "notes_on_the_results": {"notes": ["Within 1.5 eV of the Fermi level the density of states, per eV and atom and averaged over about 0.1 eV, is highest (1.28) at −1.40 eV. Within 1.5 eV of the Fermi level it is lowest (0.34) at the upper end of that range."]}, "run_times": {"this_property": ["Our DFT code, r²SCAN single point with density of states (12 atoms, 300 k-points, 1,782-point k-mesh for the density of states): 19 s on 16 vCPUs (AMD EPYC)."]}}